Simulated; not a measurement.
{"formula": "GaS", "space_group": "P-6m2", "property": "point defect", "of": {"defect": "As on S's site", "site": ["S", "2i", "2/3", "1/3", 0.1475]}, "method": {"name": "r²SCAN+rVV10 supercell at one k-point, searched from several starting structures in PBEsol, corrected for its size, and set against HSE06's band edges", "program": "VASP 6.6.1, with our DFT code for the band edges and the permittivity, and pydefect 0.10.1 for the correction", "known_error": "Twenty-four acceptors' levels were 0.26 eV from measured ones on average, and mostly too deep; formation energies were 0.5 eV off for Schottky and Frenkel pairs, nearly all in halides, and a like calculation of neutral oxygen vacancies was 0.8 eV off."}, "notes": ["Only the nearest neighbours are listed, so longer bonds may be left out.", "The remaining notes are on the crystal's structure and ground state.", "The gap in r²SCAN+rVV10 is typically 20 to 30% too narrow, by our tests."], "caution": "Some of these results are doubtful; see the notes after them.", "structure": {"cell": {"a": 3.58, "c": 15.522}, "sites": [["Ga", "2g", 0, 0, 0.0785], ["Ga", "2h", "1/3", "2/3", 0.4215], ["S", "2g", 0, 0, 0.3525], ["S", "2i", "2/3", "1/3", 0.1475]], "relaxed_in": "r²SCAN+rVV10", "starting_structure": "a calculated one from the Alexandria database"}, "values": {"host_band_gap_eV": 2.4, "stable_charges": [0, -1], "transition_levels": [{"charges": "0/-1", "above_valence_band_eV": 0.5, "below_conduction_band_eV": 1.89}], "formation_energy_with_fermi_level_at_valence_band_top_eV": {"0": 1.42, "-1": 1.92}, "formation_energy_with_fermi_level_in_mid_gap_eV": 0.72, "growth_for_these_energies": {"favours_the_defect": "most", "chemical_potentials_from_elements_at_0_K_eV": {"As": -0.32, "S": -0.98}, "in_equilibrium_with": ["solid GaAs from the Materials Project"]}, "unpaired_electrons": {"0": 1, "-1": 0}, "capture_of_a_carrier": {"charge_before": 0, "captures": "electron", "zero_phonon_line_eV": 1.89, "relaxation_energy_eV": 0.35, "mean_phonon_energy_meV": 23, "huang_rhys_factor": 15.5, "classical_barrier_to_nonradiative_capture_eV": 1.71, "emission_peak_if_radiative_eV": 1.54, "emission_width_at_300_K_eV": 0.33}}, "ground_state": {"method": "r²SCAN+rVV10", "program": "our DFT code", "energy_above_hull_meV_per_atom": 0, "magnetic_order": "none"}, "notes_on_the_results": {"notes": ["Charges from +1 to −1 were calculated, in a supercell of 56 atoms whose images lie 9.5 Å apart. There, at one mean-value k-point, away from Γ, VASP relaxed ten defect structures with PBEsol, and then, with r²SCAN+rVV10, the best at each charge that the defect held. A relaxation stops, often at its first step in the second functional, once it is predicted to gain under 4 meV more in the first or 8 meV in the second, and that gain is counted. One that runs out of steps may have up to 50 meV left. The size correction (after Kumagai and Oba) uses a static permittivity of 5.4 to 9.5 by axis. Of two sites it is on the one that is lowest at a charge of −1, by 0.04 eV in PBEsol. Its other charges were started only there, and on another site its levels may differ.", "Aligned by the mean electrostatic potential, HSE06's valence-band top lies 0.29 eV below r²SCAN+rVV10's, and its conduction-band bottom 0.20 eV above r²SCAN+rVV10's, whose gap is 1.91 eV with the supercell's settings. Unless it is said below, a deep level stays put while those edges move, so its depth changes by that edge's shift.", "At a charge of −1, it has 3 Ga at 2.39 Å, where S had 3 Ga at 2.33 Å, and lies 0.3 Å off the site. At a charge of 0, with one unpaired electron and 41% of the atoms' spin on one As, it has 3 Ga at 2.38 Å, where S had 3 Ga at 2.33 Å.", "At a charge of 0 the defect can capture an electron from the conduction-band bottom, which frees 1.89 eV. The atoms then move, by 3.7 amu^½ Å in mass-weighted distance, and give 0.35 eV to phonons, so the emission peaks at 1.54 eV. Of that relaxation, 0.10 eV is the correction for the cell's size, mostly for the ions' polarisation beyond it. The motion and its forces are only those within the cell. By the forces that set off that motion, the phonons' mean energy is 23 meV, and so the Huang–Rhys factor is 15. That makes the band 0.21 eV wide at half its height in the cold, and 0.33 eV at 300 K. The two states' parabolas cross 1.7 eV up, which is the classical barrier to capture without light. Any error in HSE06's gap passes into these energies. Stiff modes rule the phonons' mean energy, so the Huang–Rhys factor is a lower bound. In our tests in GaN, this method's emission peaks were 0.15 to 0.9 eV too low.", "These numbers aren't settled, and are only for information. With the Fermi level at the valence-band top, the formation energy came out at 2.04 eV at a charge of +1.", "With the Fermi level less than 0.48 eV below the conduction-band bottom its energy is below zero, so it would form until it had pushed the Fermi level back."]}, "run_times": {"this_property": ["Our DFT code, r²SCAN single point, 2 runs (8 atoms): 7 s (98 k-points) and 10 s (363 k-points) on 4 vCPUs (AMD EPYC).", "Our DFT code, r²SCAN single point with band energies, 2 runs (8 atoms, 98 k-points): 8 s (bands at 12 k-points) and 11 s (bands at 53 k-points) on 4 vCPUs (AMD EPYC).", "Our DFT code, HSE06 single point with band energies (8 atoms, 98 k-points, bands at 3 k-points): 39 s on 16 vCPUs (AMD EPYC).", "Our DFT code, r²SCAN single point with band energies (8 atoms, 128 k-points, bands at 4 k-points): 9 s on 4 vCPUs (Intel Xeon).", "Our DFT code, r²SCAN DFPT Γ-point phonons, permittivity and Born charges with their ground state (8 atoms, 128 k-points, further k-points of its own for the field's response): 27 s on 16 vCPUs (AMD EPYC).", "pydefect, finite-size charge corrections, 11 runs: 2 to 4 s each on 4 vCPUs (Intel Xeon), summing to 24 s.", "Its runs, timed or not, include those on the perfect crystal, and any on an element, but not those behind its hull of competing phases."]}}